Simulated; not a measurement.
{"film": "amorphous In–Ga–Zn oxide (In:Ga:Zn = 2:1:2)", "defect": "one added H", "method": "Plane-wave PAW DFT in VASP 6.6.1, with the potentials In_d, Ga_d_GW, Zn, O and H, at 450 eV, in a periodic amorphous cell of about 72 metal atoms, made self-consistent at the one k-point (¼, ¼, ¼). Each run begins with a rough one in PBEsol, which in a charged cell gives a BRMIX warning, as it starts from neutral atoms. Every run is a single point at a structure that r²SCAN relaxed in our DFT code, in a cell that a learned potential had quenched. A defect's structure is a minimum from a search about one site. It needn't be the lowest there, nor its charge the stable one. The cell has one defect for about 100 O, and a uniform background cancels any charge. Its O are matched to the perfect film's by the least movement, which also names any vacant site, and a distance from the defect is from the nearest of that site and its H. r²SCAN and LAK are meta-GGAs, and HSE06 is a screened hybrid. A quadrupole coupling, as NMR sees it, is C_Q = eQV_zz/h, where V_zz is the largest principal value in size of the electric field gradient at the nucleus, with the atoms at rest and no spin. η is that tensor's asymmetry, from 0 to 1, and near 1 the sign of C_Q means little. Q is 2.85783 for ²H, −25.58 for ¹⁷O, 772 for ¹¹⁵In, 107 for ⁷¹Ga and 122 for ⁶⁷Zn, in mb (Pyykkö, Mol. Phys. 116, 1328, 2018), the last good to 8%. The cores are frozen, so their polarisation is left out. The atoms described are any H, any hydroxyl's O, the nearest metal to any H on metal and, where electrons are trapped, the nearby metal or pair of metals whose spheres gain most s electrons in r²SCAN. Beside an H, those must also match the metals that hold the electrons in our DFT code. If that leaves no O or no metal, the most changed one is added, which is that within 4 Å whose 1s level the defect moves most, up or down. In, Ga and Zn count as bonded to O within 2.65, 2.35 and 2.5 Å, and to H within 2.45, 2.2 and 2.25, and H to O within 1.3.", "film's_making": "The film is modelled by 7 cubic, periodic and stoichiometric cells of 161 atoms, with no surface and no hydrogen of their own. A learned potential cooled each from a melt, at 10 K/ps from 1,900 to 700 K, at no pressure. 1 more of this film's cells was dropped for beginning to crystallise. r²SCAN relaxed the cells to zero pressure, though a cube keeps a shear stress of about 1 GPa, and aged them: it put a vacancy (neutral, and +2) or a proton at each O, or a hydride beside each metal atom, relaxed, undid that and relaxed again, and kept any form that was over 0.04 eV lower with no O–O or metal–metal bond. A wider search can still find lower ones. A sputtered or ALD film isn't made so, and its structure may differ.", "known_errors": "Against PySCF's r²SCAN with all electrons in 11 small molecules, the gradients at In, Ga and Zn were on average 10 to 12% too small with the usual potentials, and 2 to 4% with semicore ones, which free the next s and p shells. With either they were about 4% too small at O, and 3% too large at H. In four cells of amorphous InGaZnO₄, semicore potentials raised In's by 10%, Ga's by 9% and Zn's by 4%. No value here is corrected for that. In five defects' cells with the usual potentials, a cutoff of 600 eV or four k-points moved an element's in r²SCAN by under 1% on average. No larger cell was tried, and no second code has repeated a film.", "lab_check": "Against seven measured couplings of Zn, Ga and O in crystalline oxides and hydroxides, r²SCAN's median miss was 20%, which misses our bar of 15%, LAK's 20% and HSE06's 18%. r²SCAN's were 20 to 26% too small at three Ga, 43% at the one Zn, and up to 17% too large at three O. With semicore potentials, which we tried afterwards, its median miss was 18%. We found none at In or H, or in a film.", "series": "Quadrupole couplings: added H atoms in amorphous In–Ga–Zn oxide (In:Ga:Zn = 2:1:2)", "cell": {"name": "cell 1, site 73", "atoms_with_no_defect": "In28 Ga14 Zn28 O91", "side_Å": 12.74, "film's_density_g/cm³": 6.03}, "charge": "−1", "hydrogen_is": "H on metal", "atoms_within_4_Å_of_the_defect_or_described_below,_by_their_numbers_in_this_cell,_xyz_in_Å": "H 161: 0.00 0.00 0.00; Zn 45: 1.31 -0.42 -1.01; Zn 63: 0.21 1.68 0.42; O 73: -0.05 2.00 -1.50; O 106: 2.28 -1.16 0.48; In 9: -2.63 0.48 -0.22; O 119: -2.06 -0.95 -1.58; O 101: 1.63 1.34 1.80; O 84: -1.71 1.92 1.06; O 133: -0.96 -2.52 0.90; O 82: 0.69 -1.95 -2.05; In 19: 0.97 -2.58 1.62; O 105: 2.59 0.70 -2.01; Zn 46: -1.92 -2.68 -0.83; In 5: -0.73 -0.96 -3.25; O 143: -2.65 2.08 -1.68; O 116: -3.32 -0.89 1.59; O 118: 0.86 3.62 0.84; In 27: 3.52 0.29 1.45; In 12: 0.80 0.51 3.70; O 160: 1.17 -1.45 3.34; In 2: 1.63 2.49 -2.53", "about_this_form": ["This form came from a search for H on metal, which usually isn't the lowest at this charge: in r²SCAN a hydroxyl beside a metal–metal bond is often lower."], "nuclei": [{"nucleus": "²H of atom 161", "is": "an H on metal", "neighbours_(and_how_many_O_each_metal_has)": "Zn at 1.71 Å (3 O), Zn at 1.74 Å (4 O); nearest O at 2.50 and 2.61 Å", "C_Q_MHz": {"r²SCAN": 0.036, "LAK": 0.038, "HSE06": 0.038}, "η": {"r²SCAN": 0.88, "LAK": 0.87, "HSE06": 0.89}}, {"nucleus": "¹⁷O of atom 73", "is": "the most changed O within 4 Å", "neighbours_(and_how_many_O_each_metal_has)": "Ga at 1.86 Å (5 O), Zn at 1.96 Å (4 O), In at 2.02 Å (5 O)", "from_the_defect_Å": 2.5, "in_the_perfect_film": "Zn at 1.90 Å (4 O), Ga at 1.96 Å (5 O), In at 2.08 Å (5 O)", "moved_from_there_Å": 0.26, "in_the_perfect_film_in_r²SCAN": {"C_Q_MHz": 3.15, "η": 0.62}, "C_Q_MHz": {"r²SCAN": 3.59, "LAK": 3.31, "HSE06": 3.74}, "η": {"r²SCAN": 0.18, "LAK": 0.21, "HSE06": 0.2}}, {"nucleus": "⁶⁷Zn of atom 45", "is": "the nearest metal to an H on metal", "neighbours": "O at 1.93, 1.95 and 1.97 Å; H at 1.71 Å; nearest metal Zn at 2.77 Å", "from_the_defect_Å": 1.71, "in_the_perfect_film": "O at 1.86, 1.88 and 1.89 Å; nearest metal In at 3.13 Å", "moved_from_there_Å": 0.56, "in_the_perfect_film_in_r²SCAN": {"C_Q_MHz": 56.0, "η": 0.14}, "C_Q_MHz": {"r²SCAN": 9.9, "LAK": 10.0, "HSE06": 9.6}, "η": {"r²SCAN": 0.27, "LAK": 0.28, "HSE06": 0.31}}], "other_atoms_within_4_Å": {"columns": "the atom (and its neighbours), its distance from the defect in Å, C_Q in MHz in the perfect film in r²SCAN, the same here in r²SCAN, LAK and HSE06, and η here in r²SCAN", "rows": ["Zn 63 (4 O and 1 H, was 4 O) 1.74 -21.7 17.1 17.7 18.1 0.66", "O 106 (In3Zn) 2.61 1.32 -2.24 -2.21 -2.36 0.26", "In 9 (5 O) 2.68 -118 -189 -189 -202 0.16", "O 119 (In2Zn) 2.76 5.67 5.75 5.38 5.97 0.70", "O 101 (In2GaZn) 2.77 -1.35 -1.65 -1.66 -1.69 0.91", "O 84 (InZn3) 2.78 -2.20 2.35 2.30 -2.44 0.97", "O 133 (InGaZn) 2.84 5.03 5.45 5.09 5.70 0.82", "O 82 (In2Zn) 2.91 2.75 -2.79 -2.62 -2.98 0.70", "In 19 (5 O) 3.20 -164 -149 -147 -158 0.28", "O 105 (In2Zn) 3.35 4.25 4.35 3.91 4.66 0.70", "Zn 46 (4 O) 3.40 25.3 25.0 25.2 25.1 0.88", "In 5 (6 O) 3.47 -226 -228 -226 -243 0.71", "O 143 (InGa2) 3.77 3.91 3.61 3.44 3.74 0.40", "O 116 (InGa2) 3.79 5.20 5.05 4.81 5.23 0.58", "O 118 (Ga2Zn) 3.81 -4.83 -4.91 -4.58 -5.17 0.64", "In 27 (5 O) 3.82 160 153 152 163 0.30", "In 12 (5 O) 3.82 -238 -237 -237 -249 0.62", "O 160 (In2Zn) 3.83 -4.04 -3.86 -3.50 -4.13 0.91", "In 2 (5 O) 3.91 277 295 290 313 0.47"]}, "run_times": ["r²SCAN ground state, with core levels and field gradients, in VASP, 2 runs (161 to 162 atoms): 499 to 555 s each on 16 vCPUs (Intel Xeon).", "LAK ground state, with core levels and field gradients, in VASP (162 atoms): 756 s on 16 vCPUs (Intel Xeon).", "HSE06 ground state, with core levels and field gradients, in VASP (162 atoms): 3,396 s on 16 vCPUs (AMD EPYC)."]}